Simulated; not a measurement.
{"material": "amorphous SiO₂/largely crystalline HfO₂ with an oxide layer of 75% P and 25% Al", "family": "dipole layers between amorphous silica and largely crystalline hafnia", "design": {"dopant": "P", "codopant": "Al", "share": 25}, "added_cations_1e14_per_cm2": {"Al": 1.81, "P": 5.44}, "method": "Learned potentials made this structure. NEP89 quenched the two films, and PET-MAD relaxed them, and then, with every mass set to 25 u, melted the middle of the stack at 5000 K, held it at 3200 K for 4.5 ps, cooled it to 1400 K in 9 ps and then to 100 K, and relaxed it. r²SCAN at 500 eV (PAW, Γ point, dipole correction) then relaxed it for up to 12 steps, towards 0.12 eV/Å. Atoms tagged 0 stayed where the potentials put them, and those tagged 2 moved as one body. The undoped stacks' and crystalline oxides' values were calculated beforehand in the DFT code, with the same PAW files. A threshold shift is the vacuum step of a blank, which is the same stack with a layer of HfO₂, less this stack's. In trials with P alone, no chain of bonds joined the silica to the hafnia in 3 of 16 cells. The shift of such a cell is that of two separate faces with the oxide between them, and not of a bonded gate stack.", "check_against_measurements": "This method missed its check: for six elements, differences between mean shifts were 0.32 V off, where 0.25 was allowed and predicting no change gives 0.44. That supports a large change's direction, and not its size. The other quantities are unchecked. Measured with Al alone, in other stacks: +40 mV for each 10¹⁴/cm² (Suarez-Segovia et al., IEEE Electron Device Letters), and +0.12 V for 0.56 nm of its oxide (Zheng et al., IEEE Transactions on Electron Devices, 2022). No measured shift was compared for P.", "limits": "There is no silicon channel, gate metal or fixed charge, and the layer was put at the interface by hand. The potentials have no explicit long-range electrostatics. PET-MAD's energies favour large dipoles more than r²SCAN's do, so it probably exaggerates differences between layers. The slab's free faces can set its gap. The melt's height is fixed by an assumed volume for each oxide, which the added thickness mostly repeats.", "note": "This is one small glass. Its step scatters from glass to glass by 0.6 to 1.2 V, depending on the layer, so only the mean of many is a prediction. A state's shares are as the DFT code divides it among the atoms, and another division would give other shares.", "zero_of_the_shifts": "The blank only adds HfO₂ to HfO₂, which should shift nothing, yet its vacuum step lies 0.26 ± 0.05 V from that of the stack with no layer, for an unknown cause. So the zero of these shifts is unsure by about that much, and those from the blank were mostly more negative than the measured ones.", "threshold_shift_of_all_cells_V": {"mean": -0.291, "standard_error": 0.093, "cells": 126, "mean_from_the_stack_with_no_layer": -0.027}, "r2SCAN": {"vacuum_step_hafnia_less_silica_eV": -2.092, "slab_gap_eV": 3.415, "highest_filled_state_shares": {"Si": 0.01, "O": 0.94, "Hf": 0.0, "Al": 0.0, "P": 0.05}, "lowest_empty_state_shares": {"Si": 0.0, "O": 0.39, "Hf": 0.61, "Al": 0.0, "P": 0.0}, "threshold_shift_V": 0.01, "largest_force_left_eV_per_angstrom": 0.119, "dopants": {"Al": {"effective_coordination_number": 3.91, "oxygen_bond_angstrom": 1.747, "share_of_its_oxygens_on_Si": 0.38, "share_of_its_oxygens_on_Hf": 0.12}, "P": {"effective_coordination_number": 3.83, "oxygen_bond_angstrom": 1.533, "share_of_its_oxygens_on_Si": 0.23, "share_of_its_oxygens_on_Hf": 0.41}}, "Si_O_Si_bridges": 41, "oxygens_on_one_Si": 14, "O_O_bonds": 0}, "structure_from_the_learned_potentials": {"cell_angstrom": [10.5, 10.5, 30.0], "elements": "Si Si Si O O Si O Si O O O O O Si O Si O Si O O O Si O O Si O O O O O Si Si Si O Si Si O Si O O O O Si O Si O O O O O Si Si O O O Si Si O O O Si O O Si O O O O O O O O Hf O O O Hf O O O O O O O O O O O Hf Hf O O O O Hf O Hf Hf Hf Hf Hf O O O O Hf O Hf O Hf Hf O O O O Hf O O Hf O Hf Hf Hf O O Hf Hf O Hf Hf O O O O Hf O O O O O O O O O O Al O P O O P O O O P O O P O Al O O O O O P O O O P", "tags": "10000010011110101010001000001111110011000001101000111111111011110110100012221221221222211111122111212121121212221121112221122111221221211122122111111111111111111111111111", "positions_angstrom": [[4.674, 7.718, 11.335], [4.351, 6.326, 8.874], [2.448, 8.462, 8.025], [2.838, 4.144, 6.185], [7.627, 9.33, 5.327], [5.653, 1.527, 7.774], [5.123, 0.77, 9.09], [7.677, 0.293, 6.022], [6.146, 0.677, 6.455], [3.814, 7.852, 12.736], [7.661, 2.842, 12.863], [4.017, 6.539, 10.453], [6.201, 7.463, 11.75], [7.079, 5.138, 6.127], [8.695, 7.248, 12.439], [1.261, 4.443, 6.435], [2.104, 4.507, 10.587], [0.442, 7.311, 6.376], [8.572, 9.846, 11.864], [1.574, 8.473, 6.641], [0.241, 3.421, 5.634], [9.214, 2.897, 5.95], [1.776, 0.06, 13.191], [8.537, 1.519, 5.291], [8.112, 7.9, 5.957], [5.745, 7.101, 8.715], [7.882, 7.853, 7.578], [10.353, 6.924, 7.826], [10.369, 3.758, 10.628], [0.476, 0.079, 10.996], [0.068, 7.596, 9.294], [9.488, 10.18, 10.546], [7.503, 6.526, 11.611], [0.222, 6.228, 10.112], [7.291, 6.694, 8.567], [4.309, 4.074, 6.863], [7.725, 8.92, 14.227], [7.038, 9.805, 17.529], [3.362, 9.729, 8.373], [4.557, 2.524, 7.176], [8.149, 4.062, 5.566], [8.451, 0.153, 7.439], [8.473, 1.536, 8.308], [9.521, 8.738, 9.77], [4.021, 10.318, 9.726], [7.405, 5.312, 7.719], [1.472, 8.39, 9.307], [3.285, 7.091, 7.939], [7.002, 2.208, 8.377], [9.685, 7.836, 5.523], [8.85, 8.734, 13.015], [1.13, 3.806, 11.746], [7.91, 6.456, 10.036], [3.15, 4.154, 14.797], [1.615, 2.307, 12.049], [1.748, 0.763, 11.699], [0.384, 10.434, 14.123], [8.936, 0.965, 9.752], [1.056, 0.059, 15.569], [4.376, 4.826, 8.298], [4.414, 3.216, 14.558], [4.666, 9.126, 10.583], [5.426, 3.241, 15.838], [0.769, 4.75, 9.647], [0.984, 4.418, 8.054], [3.016, 0.556, 10.743], [0.933, 4.584, 13.124], [9.368, 2.627, 7.548], [0.762, 5.701, 18.701], [7.318, 6.586, 5.393], [1.026, 5.926, 5.797], [5.529, 4.662, 5.938], [1.326, 9.937, 20.573], [3.894, 6.37, 22.887], [6.381, 1.123, 24.646], [3.894, 9.869, 22.888], [6.323, 2.948, 20.453], [6.423, 6.37, 22.689], [1.176, 6.366, 22.71], [5.227, 4.666, 21.015], [6.38, 4.621, 24.643], [3.581, 1.116, 24.707], [5.242, 1.052, 21.009], [8.82, 8.118, 24.709], [1.135, 4.616, 24.666], [6.381, 8.126, 24.639], [9.15, 2.863, 22.895], [7.319, 3.711, 18.606], [6.697, 10.029, 20.674], [6.527, 2.554, 17.245], [5.872, 8.141, 21.03], [10.426, 4.802, 21.05], [9.764, 1.04, 13.848], [6.422, 9.877, 22.685], [2.432, 6.367, 24.29], [5.265, 2.192, 18.75], [1.542, 6.069, 20.682], [9.087, 4.678, 19.36], [10.268, 1.114, 23.189], [9.356, 1.032, 19.148], [7.673, 9.868, 24.274], [3.828, 8.724, 18.087], [1.177, 9.868, 22.709], [2.326, 1.45, 19.756], [10.094, 2.895, 19.509], [2.432, 2.865, 24.289], [8.387, 2.803, 15.693], [10.265, 4.614, 23.192], [7.704, 4.553, 20.823], [7.673, 6.367, 24.276], [2.432, 9.867, 24.29], [9.15, 9.866, 22.893], [8.494, 9.586, 19.967], [5.269, 7.07, 14.715], [6.425, 2.866, 22.687], [1.263, 2.86, 20.618], [3.896, 1.681, 14.367], [7.729, 1.447, 20.35], [7.673, 2.864, 24.275], [3.58, 8.117, 24.706], [5.012, 4.619, 23.17], [3.0, 0.236, 15.365], [6.417, 6.244, 20.498], [1.178, 2.861, 22.707], [3.896, 2.868, 22.891], [9.568, 8.232, 18.883], [3.997, 0.433, 19.027], [2.496, 4.386, 20.617], [5.011, 8.121, 23.168], [5.013, 1.119, 23.169], [3.191, 9.684, 20.363], [1.136, 8.118, 24.667], [8.819, 4.614, 24.707], [7.644, 0.823, 17.555], [10.266, 8.117, 23.192], [9.484, 4.322, 17.301], [0.048, 1.021, 21.083], [5.329, 9.508, 13.81], [1.137, 1.119, 24.666], [8.823, 1.114, 24.708], [8.361, 6.642, 19.453], [9.15, 6.366, 22.897], [3.579, 4.618, 24.704], [9.996, 1.809, 17.305], [0.379, 3.242, 15.48], [1.466, 4.467, 14.779], [0.336, 8.044, 20.756], [6.524, 3.688, 12.249], [8.206, 8.73, 17.493], [5.335, 3.73, 13.286], [1.318, 6.414, 17.388], [5.165, 6.618, 18.811], [6.957, 0.8, 14.461], [3.023, 7.154, 19.928], [4.416, 8.107, 14.158], [6.185, 9.63, 16.11], [1.143, 5.714, 16.068], [3.822, 7.337, 18.624], [0.586, 7.743, 17.461], [8.321, 1.916, 14.125], [10.258, 8.969, 13.748], [2.898, 6.48, 17.572], [0.215, 10.019, 18.869], [3.329, 8.753, 15.001], [7.186, 5.136, 12.337], [6.592, 9.857, 14.635], [6.1, 3.351, 10.898], [5.965, 9.884, 18.758], [3.57, 0.703, 17.129], [9.753, 3.063, 16.485]]}, "structure_after_r2SCAN": {"cell_angstrom": [10.5, 10.5, 30.0], "elements": "Si Si Si O O Si O Si O O O O O Si O Si O Si O O O Si O O Si O O O O O Si Si Si O Si Si O Si O O O O Si O Si O O O O O Si Si O O O Si Si O O O Si O O Si O O O O O O O O Hf O O O Hf O O O O O O O O O O O Hf Hf O O O O Hf O Hf Hf Hf Hf Hf O O O O Hf O Hf O Hf Hf O O O O Hf O O Hf O Hf Hf Hf O O Hf Hf O Hf Hf O O O O Hf O O O O O O O O O O Al O P O O P O O O P O O P O Al O O O O O P O O O P", "tags": "10000010011110101010001000001111110011000001101000111111111011110110100012221221221222211111122111212121121212221121112221122111221221211122122111111111111111111111111111", "positions_angstrom": [[4.748, 7.679, 11.325], [4.351, 6.326, 8.874], [2.448, 8.462, 8.025], [2.838, 4.144, 6.185], [7.627, 9.33, 5.327], [5.653, 1.527, 7.774], [5.165, 0.734, 9.081], [7.677, 0.293, 6.022], [6.146, 0.677, 6.455], [3.934, 7.804, 12.752], [7.806, 2.736, 12.804], [4.038, 6.52, 10.459], [6.272, 7.386, 11.733], [7.079, 5.138, 6.127], [8.798, 7.172, 12.369], [1.261, 4.443, 6.435], [2.181, 4.477, 10.513], [0.442, 7.311, 6.376], [8.651, 9.807, 11.857], [1.574, 8.473, 6.641], [0.241, 3.421, 5.634], [9.214, 2.897, 5.95], [1.898, -0.014, 13.132], [8.537, 1.519, 5.291], [8.112, 7.9, 5.957], [5.745, 7.101, 8.715], [7.882, 7.853, 7.578], [10.353, 6.924, 7.826], [10.447, 3.746, 10.664], [0.524, 0.099, 10.963], [0.089, 7.577, 9.294], [9.535, 10.182, 10.524], [7.577, 6.45, 11.584], [0.253, 6.21, 10.11], [7.291, 6.694, 8.567], [4.309, 4.074, 6.863], [7.867, 8.803, 14.17], [7.426, 9.612, 17.478], [3.362, 9.729, 8.373], [4.557, 2.524, 7.176], [8.149, 4.062, 5.566], [8.451, 0.153, 7.439], [8.473, 1.536, 8.308], [9.555, 8.741, 9.748], [4.068, 10.281, 9.714], [7.405, 5.312, 7.719], [1.494, 8.367, 9.317], [3.285, 7.091, 7.939], [7.002, 2.208, 8.377], [9.685, 7.836, 5.523], [8.979, 8.65, 12.945], [1.262, 3.787, 11.715], [7.953, 6.418, 10.005], [3.384, 4.035, 14.808], [1.702, 2.281, 12.056], [1.815, 0.741, 11.671], [0.524, 10.312, 14.068], [8.946, 0.961, 9.751], [1.195, -0.095, 15.518], [4.376, 4.826, 8.298], [4.627, 3.073, 14.57], [4.723, 9.092, 10.578], [5.67, 3.065, 15.829], [0.801, 4.736, 9.644], [0.984, 4.418, 8.054], [3.08, 0.542, 10.72], [1.169, 4.612, 13.079], [9.368, 2.627, 7.548], [1.132, 5.569, 18.623], [7.318, 6.586, 5.393], [1.026, 5.926, 5.797], [5.529, 4.662, 5.938], [1.737, 9.761, 20.493], [4.386, 6.162, 22.812], [6.874, 0.915, 24.571], [4.386, 9.661, 22.814], [6.744, 2.728, 20.361], [6.916, 6.162, 22.614], [1.669, 6.158, 22.635], [5.68, 4.455, 20.941], [6.873, 4.413, 24.568], [4.074, 0.908, 24.632], [5.7, 0.847, 20.953], [9.313, 7.909, 24.634], [1.628, 4.408, 24.591], [6.874, 7.918, 24.564], [9.643, 2.655, 22.82], [7.71, 3.504, 18.522], [7.145, 9.834, 20.606], [6.89, 2.385, 17.146], [6.316, 7.924, 20.959], [10.872, 4.59, 20.971], [9.904, 0.915, 13.797], [6.915, 9.668, 22.61], [2.925, 6.159, 24.215], [5.677, 1.936, 18.663], [1.969, 5.878, 20.596], [9.509, 4.478, 19.272], [10.761, 0.906, 23.114], [9.758, 0.864, 19.026], [8.166, 9.66, 24.199], [4.292, 8.486, 17.983], [1.67, 9.66, 22.634], [2.761, 1.247, 19.703], [10.544, 2.706, 19.387], [2.925, 2.657, 24.214], [8.639, 2.68, 15.627], [10.758, 4.406, 23.117], [8.145, 4.331, 20.734], [8.166, 6.159, 24.201], [2.925, 9.659, 24.215], [9.643, 9.657, 22.818], [8.931, 9.388, 19.898], [5.4, 6.951, 14.702], [6.918, 2.658, 22.612], [1.696, 2.665, 20.532], [4.077, 1.551, 14.374], [8.167, 1.25, 20.272], [8.166, 2.656, 24.2], [4.073, 7.909, 24.631], [5.504, 4.411, 23.095], [3.14, 0.104, 15.328], [6.859, 6.036, 20.404], [1.67, 2.653, 22.632], [4.389, 2.66, 22.816], [9.986, 8.042, 18.809], [4.397, 0.194, 18.921], [2.919, 4.2, 20.52], [5.504, 7.913, 23.093], [5.506, 0.911, 23.094], [3.594, 9.468, 20.267], [1.629, 7.91, 24.592], [9.312, 4.406, 24.632], [8.011, 0.634, 17.485], [10.759, 7.909, 23.117], [9.831, 4.172, 17.208], [0.484, 0.854, 21.018], [5.453, 9.426, 13.889], [1.63, 0.91, 24.592], [9.316, 0.905, 24.633], [8.78, 6.447, 19.386], [9.643, 6.158, 22.822], [4.072, 4.41, 24.63], [10.304, 1.669, 17.172], [0.628, 3.116, 15.322], [1.717, 4.382, 14.707], [0.765, 7.858, 20.681], [6.661, 3.599, 12.221], [8.604, 8.547, 17.429], [5.513, 3.606, 13.291], [1.718, 6.278, 17.32], [5.591, 6.364, 18.707], [7.129, 0.69, 14.49], [3.462, 6.934, 19.83], [4.545, 7.998, 14.175], [6.478, 9.452, 16.128], [1.449, 5.602, 16.011], [4.257, 7.104, 18.52], [1.067, 7.646, 17.42], [8.472, 1.8, 14.051], [10.403, 8.853, 13.659], [3.299, 6.26, 17.481], [0.614, 9.863, 18.789], [3.445, 8.614, 15.024], [7.307, 5.052, 12.319], [6.767, 9.738, 14.644], [6.206, 3.287, 10.876], [6.379, 9.67, 18.724], [3.78, 0.476, 17.087], [10.046, 2.925, 16.365]]}, "run_times": ["melt and quench of 2 cells with the learned potential PET-MAD, 64 runs (170 atoms): 2,314 to 6,516 s each on 4 vCPUs (AMD EPYC, Intel Xeon).", "r²SCAN relaxation, 128 runs (170 atoms): 113 to 1,440 s each on 16 vCPUs (AMD EPYC, Intel Xeon).", "HSE06 single point, 3 runs (170 atoms): 576 to 967 s each on 16 vCPUs (AMD EPYC, Intel Xeon)."]}